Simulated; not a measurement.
{"formula": "La4CoNi", "space_group": "P2_1/m", "property": "orbital make-up of the electronic states", "method": {"name": "r²SCAN, with Löwdin's projections of the states", "program": "our DFT code", "known_error": "In our tests on 61 crystals, our DFT code and VASP agreed within 0.05 eV on a centre and 1 point on a share nine times in ten, but another choice of orbitals often changes a share by 10 to 60% of itself, and typically moves a centre by 0.1 eV, or by 0.3 for an early metal's d and 0.7 for a metal's p."}, "notes": ["Our DFT code projects the states on free atoms' orbitals, made orthogonal by Löwdin's method, and our own script averages over energy, so counts and shares are approximate.", "A shell's centre is the mean energy of the middle 80% of its filled states, over all its element's atoms, and its marks are the means around their 10% and 90% points. Its count includes its share of the bonds, so a formally empty shell has one too.", "Energies are from the Fermi level, and states are counted down to −12 eV, or −17 for La 5d. A shell may have gaps between its marks, so its centre is a mean and needn't be a level. Weight in a distant band can pull a mark far out, and the centre too.", "Densities of states are of both spins, and are converged to about 5%, except beside narrow peaks and in dips. Those at the Fermi level are averaged over about 0.1 eV, so beside a steep edge they take in its tail.", "The rest of the states lies in shells that aren't named, such as most elements' outer s, or in no orbital, as between the atoms. Most metals' empty p shells aren't projected on, so their neighbours' counts and shares take in part of that weight.", "The d shell of La is wide enough to take in part of the neighbours' states, so its weight in the filled states and at the Fermi level can be too high.", "The f shell of La is empty in the free atom, so its count is mixed in from other states, and its weight in the filled states and at the Fermi level depends much on the projection.", "The remaining notes are on the crystal's structure and ground state.", "r²SCAN puts the magnetic metals Cr, Fe and Co too low in energy beside many of their compounds, so one that has been made can seem unstable, most of all where that element is among its competing phases."], "values": {"filled_shells": {"La 5d": {"electrons_per_atom": 2.3, "centre_eV": -1.5, "lower_mark_eV": -3.0, "upper_mark_eV": -0.3}, "La 4f": {"electrons_per_atom": 0.2, "centre_eV": -1.36, "lower_mark_eV": -2.5, "upper_mark_eV": -0.2}, "Co 3d": {"electrons_per_atom": 7.9, "centre_eV": -1.74, "lower_mark_eV": -2.5, "upper_mark_eV": -0.9}, "Ni 3d": {"electrons_per_atom": 8.8, "centre_eV": -2.21, "lower_mark_eV": -2.8, "upper_mark_eV": -1.3}}, "states_at_the_fermi_level_per_eV_per_atom": 0.83, "mean_states_per_eV_per_atom_in_ranges_from_the_fermi_level": {"−1.5 to 0 eV": 1.27, "−0.3 to 0 eV": 0.78, "0 to 0.3 eV": 0.98, "0 to 1.5 eV": 1.27}, "shares_at_the_fermi_level_percent": {"La 5d": 67, "La 4f": 7, "Co 3d": 7, "Ni 3d": 5, "the rest": 15}, "states_at_the_fermi_level_per_eV_per_atom_of_its_element": {"La 5d": 0.83, "La 4f": 0.086, "Co 3d": 0.33, "Ni 3d": 0.25}}, "structure": {"cell": {"a": 5.155, "b": 8.647, "c": 7.871, "beta": 94.23}, "sites": [["La", "2e", 0.0171, 0.25, 0.0522], ["La", "2e", 0.9406, 0.25, 0.4879], ["La", "4f", 0.4825, 0.0404, 0.7611], ["Co", "2e", 0.542, 0.25, 0.1217], ["Ni", "2e", 0.4299, 0.25, 0.4264]], "relaxed_in": "r²SCAN", "starting_structure": "a calculated one from the Alexandria database"}, "ground_state": {"method": "r²SCAN", "program": "our DFT code", "energy_above_hull_meV_per_atom": 59, "magnetic_order": "none"}, "notes_on_the_results": {"notes": ["Within 1.5 eV of the Fermi level the density of states, per eV and atom and averaged over about 0.1 eV, is highest (2.16) at −1.35 eV. It stays above half of that from −2.88 to −0.63 eV, which reaches beyond those 1.5 eV. Within 1.5 eV of the Fermi level it is lowest (0.75) at −0.10 eV."]}, "run_times": {"this_property": ["Our DFT code, r²SCAN single point with density of states (12 atoms, 140 k-points, 936-point k-mesh for the density of states): 1.8 min on 16 vCPUs (AMD EPYC)."]}}